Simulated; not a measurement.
{"formula": "Fe2Ge", "space_group": "I4/mmm", "property": "magnetocrystalline anisotropy and orbital moments", "method": {"name": "r²SCAN with spin–orbit coupling, in the projected form, by second variation, summed by tetrahedra", "program": "dft", "known_error": "On 20 ferromagnetic metals in our tests, given their measured structures and orders, it had the measured easy direction for 16 and the anisotropy constant within a factor of two for 10, but another order can reverse its sign. r²SCAN has no unique form for spins that can tilt. On 60 random magnets with small cells, in the DFT code but with smearing, older PAW data and coarser k-meshes, the spin–orbit part in its multicollinear form, which we trust less, differed from the projected form's by a median of 21%, and had the other sign for 6. In the projected form, second variation came within 10% of self-consistent runs for 56 of the 58 of those that had both."}, "notes": ["The anisotropy is for 0 K, and includes the dipolar energy. We haven't tested the orbital moments against measurements.", "The remaining notes are on the crystal's structure and ground state.", "r²SCAN puts the magnetic metals Cr, Fe and Co too low in energy beside many of their compounds, so one that has been made can seem unstable, most of all where that element is among its competing phases.", "r²SCAN can give a metal moments that are too large, or that the real one lacks, and can choose the wrong order."], "values": {"anisotropy_constant_MJ_per_m3": -0.58, "anisotropy_energy_meV_per_magnetic_atom": -0.069, "easy_plane_at_right_angles_to": "c", "direction_is_clear_of_the_k_point_error": true, "field_that_turns_it_out_of_the_plane_T": 0.91, "spin_magnetisation_T": 1.61, "orbital_moments_μB": {"spins along c": {"Fe": 0.057}, "spins along a": {"Fe": 0.055}}}, "structure": {"cell": {"a": 3.133, "c": 7.755}, "sites": [["Fe", "4e", 0, 0, 0.3303], ["Ge", "2a", 0, 0, 0]], "relaxed_in": "r²SCAN", "starting_structure": "a calculated one from the Alexandria database"}, "ground_state": {"method": "r²SCAN", "program": "dft", "energy_above_hull_meV_per_atom": 86, "magnetic_order": "ferromagnetic"}, "notes_on_the_results": {"notes": ["Spin–orbit coupling is added to the collinear state by second variation. In r²SCAN the spin moments within atomic spheres are Fe 2.74, Ge −0.05 μB.", "The spins lie in the plane at right angles to c. Along c they cost 0.069 meV per magnetic atom more, so K = −0.58 MJ/m³, to within about 0.05 from the k-points and how they are summed.", "In meV per magnetic atom, the energy along a less that along c is made of −0.056 from spin–orbit coupling in second variation with smearing, −0.002 from removing the smearing and −0.012 from the dipolar fields between the atoms (without a sample's shape). Half the change in each element's spin–orbit energy is Fe −0.029, Ge −0.025. That splits what two elements cause together equally between them, and would add up to the first part if second order were exact.", "Orbital moments are means over a site's atoms, projected on orthogonalised (Löwdin) atomic orbitals, in second variation, and positive where parallel to the atom's spin.", "As a magnet it has no easy axis, and so no magnetic hardness.", "The dipolar part is summed over the spin density of the run without spin–orbit coupling. It leaves out each atom's field on itself, taking an atom to be all the points that lie nearest to it.", "In its projected form, r²SCAN sees the spin density only along the direction that is being tested, so a tilt of the spins away from that direction has no exchange field.", "The finest k-mesh has 9,000 points. The directions' energies are summed on it by tetrahedra, which have no smearing but converge more slowly with the k-mesh. The density, the spin and orbital moments and the elements' shares have a Gaussian smearing of 0.1 eV. The PAW data and the cutoff, of 561 eV, are the defaults of the DFT code."]}, "run_times": {"this_property": ["r²SCAN single point (3 atoms, 1,125 k-points, spin-polarised): 7 s on 4 vCPUs (Intel Xeon).", "NumPy and SciPy, dipolar sum over the spin density: 1 s on 4 vCPUs (Intel Xeon).", "r²SCAN single point with force-theorem magnetic anisotropy, continued from the converged state (3 atoms, 1,125 k-points, 9,000-point k-mesh for the non-self-consistent bands, spin-polarised): 40 s on 4 vCPUs (Intel Xeon).", "Together these used 3.2 vCPU-minutes."]}}